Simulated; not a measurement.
{"formula": "CaIrF6", "space_group": "C2/m", "property": "electric field gradients and quadrupole couplings", "method": {"name": "r²SCAN+rVV10", "program": "dft", "known_error": "These runs use the DFT code's usual PAW data, as the ground state did."}, "notes": ["The gradients are for atoms at rest. Vzz is the tensor's principal value of largest size. A coupling is the size of eQVzz/h, for the isotope's tabulated quadrupole moment Q (Stone, IAEA, INDC(NDS)-0833, 2021). A site's number counts its element's sites in the structure's order.", "Spin–orbit coupling is left out, which can move the gradients at and beside Ir. In our tests it moved some heavy elements' by next to nothing, and Bi's in Bi₂Se₃ by over half.", "The gradients are those of the magnetic state, whose order, uneven filling of the orbitals or slight distortion can give a site a gradient or an asymmetry that the structure's symmetry forbids. Where it makes a site's atoms differ, the largest is given. An NQR line leaves out the hyperfine field of that order, which would split it.", "The gradient at Ir depends on how its open d shell is filled, which spin–orbit coupling, left out here, can change. In our tests on four salts of Fe with nearly degenerate d orbitals, the splittings were mostly 1.6 to 3 times too large.", "The remaining notes are on the crystal's structure and ground state.", "Without a U, the gap in r²SCAN+rVV10 of a compound with moments on an open d shell can be several times too narrow.", "The magnetic orders were compared without spin–orbit coupling, which is strong on Ir, and can change which is lowest.", "r²SCAN+rVV10 can choose the wrong magnetic order, or give one to a crystal that really has none."], "caution": "Some of these results are doubtful; see the notes after them.", "structure": {"cell": {"a": 5.486, "b": 7.718, "c": 5.103, "beta": 100.62}, "sites": [["Ca", "2a", 0, 0, 0], ["Ir", "2d", 0, 0.5, 0.5], ["F", "4i", 0.2197, 0, 0.6727], ["F", "8j", 0.1737, 0.3359, 0.7627]], "relaxed_in": "r²SCAN+rVV10", "starting_structure": "a calculated one from the Alexandria database"}, "values": {"sites": {"Ca": {"Vzz_1e21_V_per_m2": 3.48, "asymmetry": 0.92, "isotope": "43Ca", "quadrupole_coupling_size_MHz": 3.43, "highest_NQR_line_MHz": 0.668}, "Ir": {"Vzz_1e21_V_per_m2": -40.3, "asymmetry": 0.3, "Vzz_axis": "at 90° to its shortest bond (to F)", "isotope": "191Ir", "quadrupole_coupling_size_MHz": 796, "highest_NQR_line_MHz": 404}, "F1": {"Vzz_1e21_V_per_m2": 16.7, "asymmetry": 0.35}, "F2": {"Vzz_1e21_V_per_m2": 16.6, "asymmetry": 0.2}}}, "ground_state": {"method": "r²SCAN+rVV10", "program": "dft", "energy_above_hull_meV_per_atom": 23, "magnetic_order": "antiferromagnetic", "kind_of_order_is_decided_in_this_method": false}, "notes_on_the_results": {"notes": ["By Löwdin's projections in the DFT code, Ir's d orbitals hold 6.70 electrons, and dxy + dx²−y² − (dxz + dyz)/2 − dz² is −0.42, with z along the axis of Vzz. These counts move charge from anions to cations, so they compare only between sites with like neighbours, and to about 0.03 electron. A positive imbalance makes Vzz more positive, but uneven p orbitals, which aren't counted, often outweigh it.", "The gradient at Ir is less sure than the known error says.", "Where the asymmetry is near 1, Vzz's sign and axis say little.", "The remaining notes are on the crystal's structure and ground state.", "The crystal lies 23 meV per atom above another structure of this formula, one built by analogy with a form of CaRhF₆, in space group R-3.", "The magnetic order is undecided, since the lowest states are too close to rank with confidence.", "The gap depends on the order: in r²SCAN+rVV10 and on the same k-points, another state, with a net moment of 1.0 μB per formula unit, has a gap that is 0.17 eV narrower.", "We don't give the band gap with spin–orbit coupling, which is in doubt."]}, "run_times": {"this_property": ["r²SCAN+rVV10 single point with electric field gradients (16 atoms, 192 k-points, spin-polarised): 22 s on 16 vCPUs (Intel Xeon).", "r²SCAN+rVV10 single point (16 atoms, 192 k-points, spin-polarised): 57 s on 16 vCPUs (Intel Xeon).", "Together these used 21 vCPU-minutes."]}}